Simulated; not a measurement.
{"formula": "V2O5", "space_group": "Pmmn", "property": "point defect", "of": {"defect": "S on O's site", "site": ["O", "4e", 0.25, 0.1032, 0.4852]}, "method": {"name": "DD-RSH-CAM supercell at one k-point, with the atoms held where r²SCAN+rVV10 left them after a search in PBEsol, and corrected for its size", "program": "VASP 6.6.1, with our DFT code for the band gap and the permittivities, and pydefect 0.10.1 for the correction", "known_error": "This sort of defect wasn't checked systematically, but donors' levels deeper than 0.1 eV were 0.4 eV from measured ones on average, and anion vacancies' 0.2 eV."}, "notes": ["Charges from +4 to −2 were calculated, in a supercell of 112 atoms whose images lie 11.0 Å apart. There, at one mean-value k-point, away from Γ, VASP relaxed 26 defect structures with PBEsol, and then, with r²SCAN+rVV10, the best at each charge that the defect held. A relaxation stops, often at its first step in the second functional, once it is predicted to gain under 4 meV more in the first or 8 meV in the second, and that gain is counted. One that runs out of steps may have up to 50 meV left. The size correction (after Kumagai and Oba) uses a static permittivity of 5 to 27 by axis. Of three sites it is on the one that is lowest at a charge of 0, by 0.49 and 0.70 eV in PBEsol. Its other charges were started only there, and on another site its levels may differ.", "VASP then ran DD-RSH-CAM on six of the defect's structures and on the perfect cell, with the atoms held. Those are the states that were stable in r²SCAN or might become so, and the hybrid hasn't tested any other charge. The valence-band top is the perfect cell's highest level, moved by r²SCAN's step from its k-point to the true top, and the gap of 4.5 eV is DD-RSH-CAM's by our DFT code. DD-RSH-CAM's share of exact exchange falls from 100% at short range to 19% at long range, which is the inverse of the crystal's electronic permittivity, and is half way between at 0.4 Å. Where a band edge is made of d levels whose shell isn't full, DD-RSH-CAM's gap can be far too wide: by 1 to 3 eV in the monoxides from MnO to NiO (Liu et al., 2020, J. Phys.: Condens. Matter 32, 015502). In our tests it is 0.7 eV too wide in TiO₂, whose shell is empty, and in LiCoO₂, whose cobalt has no moment, it is 6.5 eV where HSE06 gives 4.2.", "No charge more positive than +4 was calculated, though it may reach one, so a level may be missing. An electron that might trap itself beside it wasn't sought. Only the nearest neighbours are listed, so longer bonds may be left out.", "The remaining notes are on the crystal's structure and ground state.", "A real form can lie above another if it is made at high pressure or temperature. DFT can also misrank two forms, as r²SCAN puts rutile above anatase, and hcp Co above bcc.", "In our tests on thirteen oxides of pentavalent V, the gap in r²SCAN was from 13% narrower than the measured one to 30% wider, and more often wider."], "caution": "Some of these results are doubtful; see the notes after them.", "structure": {"origin_choice": 2, "cell": {"a": 3.535, "b": 11.563, "c": 4.222}, "sites": [["V", "4e", 0.25, 0.1018, 0.1119], ["O", "2a", 0.25, 0.25, 0.0065], ["O", "4e", 0.25, 0.1032, 0.4852], ["O", "4e", 0.25, 0.5687, 0.9962]], "relaxed_in": "r²SCAN+rVV10", "starting_structure": "a measured one from the Crystallography Open Database"}, "values": {"host_band_gap_eV": 4.48, "stable_charges": [4, 3, 0], "further_charges_may_be_stable": true, "transition_levels": [{"charges": "+4/+3", "above_valence_band_eV": 1.35, "below_conduction_band_eV": 3.13}, {"charges": "+3/0", "above_valence_band_eV": 3.28, "below_conduction_band_eV": 1.2}]}, "ground_state": {"method": "r²SCAN+rVV10", "program": "our DFT code", "energy_above_hull_meV_per_atom": 13, "magnetic_order": "none"}, "notes_on_the_results": {"notes": ["As the Fermi level rises through the gap, the defect's charge goes from +4 to +3, then 0. (+4/+3) lies 1.35 eV above the valence-band top and 3.13 eV below the conduction-band bottom. (+3/0) lies 3.28 eV above the valence-band top and 1.20 eV below the conduction-band bottom. It takes more than one electron at once (negative U), and there the charge +2 lies 0.78 eV higher and +1 lies 0.50 eV higher. No negative state was found to be stable in the gap.", "Counting from the valence-band top, the study from r²SCAN+rVV10's energies, in HSE06's gap of 3.3 eV, has (+4/+3) at 1.77 eV; (+3/0) at 2.14 eV. That puts (+4/+3) 1.50 eV and (+3/0) 1.12 eV below HSE06's conduction-band bottom.", "At a charge of 0, it has 1 V at 2.00 Å, where O had 1 V at 1.58 Å, and lies 0.3 Å off the site. At a charge of +3, with one unpaired electron and 77% of the atoms' spin on one V, it has 2 O at 1.65 Å, where O had 1 V at 1.58 Å (of which 1 V is now 2.48 Å away), and lies 1.3 Å off the site, and one V atom has moved 1.2 Å away from the defect's site. At a charge of +4, it has 2 O at 1.66 Å, where O had 1 V at 1.58 Å (of which 1 V is now 2.45 Å away), and lies 1.3 Å off the site, and one V atom has moved 1.1 Å away from the defect's site.", "At a charge of +1, DD-RSH-CAM leaves a force of 4.4 eV/Å, net of any in the perfect cell, on an atom of a localised state that misses being stable by 0.50 eV, so that state might gain up to some tenths of an eV by relaxing.", "The remaining notes are on the crystal's structure and ground state.", "The crystal's relaxation began in space group Pmn2_1 with 14 atoms in the primitive cell, and ended within 0.03 Å of the higher symmetry of space group Pmmn.", "The crystal lies 13 meV per atom above another structure of this formula, one from our own calculations in space group P4/n."]}, "run_times": {"this_property": ["Our DFT code, r²SCAN DFPT permittivity and Born charges with their ground state (14 atoms, 100 k-points, further k-points of its own for the field's response): 11 s on 16 vCPUs (AMD EPYC).", "Our DFT code, RPA@r²SCAN dielectric matrix at one q-point with its ground state (14 atoms, 4 k-points, 720 empty bands, 150 eV screening cutoff): 14 s on 16 vCPUs (AMD EPYC).", "Our DFT code, DD-RSH-CAM single point (14 atoms, 64 k-points): 45 s on 16 vCPUs (AMD EPYC).", "Our DFT code, DD-RSH-CAM's screened stand-in single point with band energies (14 atoms, 64 k-points, bands at 3 k-points): 68 s on 16 vCPUs (AMD EPYC).", "Our DFT code, r²SCAN single point, 2 runs (14 atoms): 6 s (48 k-points) and 9 s (224 k-points) on 4 vCPUs (AMD EPYC).", "Our DFT code, r²SCAN single point with band energies (14 atoms, 48 k-points, bands at 97 k-points): 7 s on 16 vCPUs (AMD EPYC).", "Our DFT code, r²SCAN single point with band energies, 3 runs (14 atoms): from 8 s (48 k-points, bands at 31 k-points) to 9 s (120 k-points, bands at 4 k-points) on 4 vCPUs (AMD EPYC), summing to 25 s.", "Our DFT code, HSE06 single point with band energies (14 atoms, 64 k-points, bands at 3 k-points): 49 s on 16 vCPUs (AMD EPYC).", "Our DFT code, r²SCAN DFPT Γ-point phonons, permittivity and Born charges with their ground state (14 atoms, 100 k-points, further k-points of its own for the field's response): 31 s on 16 vCPUs (AMD EPYC).", "pydefect, finite-size charge corrections, 35 runs: 2 to 11 s each on 4 vCPUs, summing to 1.9 min.", "Its runs, timed or not, include those on the perfect crystal, and the semilocal search for the defect's structures."]}}